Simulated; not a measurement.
{"formula": "SrZrO3", "space_group": "C2/m", "property": "effective masses", "method": {"name": "r²SCAN without spin–orbit coupling or phonons, as the bare bands' conductivity masses, averaged over each edge's carriers at 300 K", "program": "The DFT code and BoltzTraP2 26.3.1", "known_error": "We have no test on bands as narrow as its holes', whose masses depend strongly on the functional, and whose real carriers often hop as small polarons, while in our tests the electrons' masses of 12 semiconductors were 8% off HSE06's."}, "notes": ["A carrier's mass is the harmonic mean over directions.", "The distance to the next band is the least at one k-point, among the states within 0.1 eV of the edge.", "Coordinates of k are in the reciprocal axes of the conventional cell.", "The remaining notes are on the crystal's structure and ground state.", "The gap in r²SCAN is typically 20 to 30% too narrow, by our tests."], "values": {"electron_mass_mₑ": 0.54, "electron_masses_by_direction_mₑ": {"at 5° from a": 0.43, "along b": 0.61, "at 5° from the normal to the ab plane": 0.62}, "electron_density_of_states_mass_mₑ": 0.54, "effective_density_of_conduction_states_at_300_K_per_cm3": 9.8e+18, "conduction_bottom_at": "Γ", "distance_to_the_next_conduction_band_eV": 0.93, "hole_mass_mₑ": 4.4, "hole_masses_by_direction_mₑ": {"at 6° from c": 2.3, "at 6° from the normal to the bc plane": 7.4, "along b": 9.1}, "hole_density_of_states_mass_mₑ": 8.0, "effective_density_of_valence_states_at_300_K_per_cm3": 5.6e+20, "valence_top_at": "near k = (0.75, 0.03, 0.17)", "distance_to_the_next_valence_band_eV": 0.3}, "structure": {"cell": {"a": 11.801, "b": 3.872, "c": 6.754, "beta": 96.29}, "sites": [["Sr", "4i", 0.1311, 0, 0.3748], ["Zr", "4i", 0.3726, 0, 0.0909], ["O", "4i", 0.1734, 0, 0.9927], ["O", "4i", 0.3353, 0, 0.3737], ["O", "4i", 0.4569, 0, 0.8128]], "relaxed_in": "r²SCAN", "starting_structure": "a calculated one from the Alexandria database"}, "ground_state": {"method": "r²SCAN", "program": "dft", "energy_above_hull_meV_per_atom": 109, "magnetic_order": "none"}, "notes_on_the_results": {"notes": ["The remaining notes are on the crystal's structure and ground state.", "The crystal lies 109 meV per atom above another structure of this formula, a measured one (COD 1528398) in space group Pnma."]}, "run_times": {"this_property": ["r²SCAN single point with band energies, 2 runs (10 atoms, 60 k-points): 6 s (bands at 1 k-point) and 16 s (bands at 112 k-points) on 4 vCPUs (AMD EPYC).", "r²SCAN single point with band energies, 4 runs (10 atoms, 60 k-points): from 7 s (bands at 301 k-points) to 9 s (bands at 320 k-points) on 16 vCPUs, summing to 31 s.", "BoltzTraP2, band interpolation and Boltzmann transport (10 atoms, 5 bands, 633 irreducible k-points): 7 s on 4 vCPUs (Intel Xeon).", "Together these used 10 vCPU-minutes."]}}